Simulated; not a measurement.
{"formula": "NaMoCl6", "space_group": "P4_2/m", "property": "relaxed structure and formation energy", "method": {"name": "r²SCAN+U+rVV10 (U = 2.7 eV on Mo)", "program": "dft", "known_error": "On oxides and halides with a U in our tests, it missed measured formation enthalpies by 0.03 eV per atom and volumes by 2% on average. Its competing phases and elements may have used any of our builds. Put on one zero, their energies agreed within 0.13 meV per atom in nine of ten, but about one magnetic run in fifty ended in another state."}, "notes": ["A learned potential took the relaxation's first steps, and DFT finished it. No distortion of lower symmetry was looked for, except any that an order of spins or orbitals brings, so the crystal may be unstable against one.", "The hull is built from a list of measured and predicted phases of these elements, in the same method. Most of those were relaxed by a learned potential and then loosely by DFT, which in a few left the potential's cell as it was.", "The energies of the metals with a U, and of O₂, F₂ and Cl₂, each have a shift that is fitted to measured formation enthalpies.", "A label such as Cl1 counts that element's sites, in the structure's order.", "The formation energy is relative to bcc Na, Mo's fitted energy and Cl₂'s fitted energy.", "Its gap is called direct or indirect in the zone of the magnetic cell, which is twice as large as the crystal's primitive cell and folds its bands.", "r²SCAN+U+rVV10 can choose the wrong magnetic order, or give one to a crystal that really has none."], "caution": "Some of these results are doubtful; see the notes after them.", "values": {"formation_energy_eV_per_atom": -1.183, "energy_above_hull_meV_per_atom": 24, "band_gap_eV": 1.08, "gap_is_direct": false, "least_direct_gap_eV": 1.14, "density_g_per_cm3": 2.74, "volume_Å3_per_atom": 25.17, "magnetic_order": "antiferromagnetic", "kind_of_order_is_decided_in_this_method": true, "net_moment_μB_per_formula_unit": 0.0, "dimensions_of_bonding": 3, "is_polar": false, "nearest_neighbours_Å": {"Mo–Cl": 2.33, "Na–Cl": 2.76}, "neighbours": {"Na": "8 Cl (4 at 2.76 and 4 at 3.16 Å) [NaCl₈ triangular dodecahedron]", "Mo": "6 Cl (4 at 2.33 and 2 at 2.36 Å) [MoCl₆ octahedron]", "Cl1": "1 Mo at 2.36 Å and 2 Na at 3.16 Å", "Cl2": "1 Mo at 2.33 Å and 1 Na at 2.76 Å"}, "lowest_mixture_of_other_formulas": [{"formula": "Na2MoCl6", "space_group": "P2_1/c", "share_of_atoms": 0.562, "formation_energy_eV_per_atom": -1.547, "structure_is_from": "Alexandria"}, {"formula": "MoCl5", "space_group": "P-1", "share_of_atoms": 0.375, "formation_energy_eV_per_atom": -0.9, "structure_is_from": "the Materials Project"}, {"formula": "Cl2", "share_of_atoms": 0.062}], "energy_above_that_mixture_meV_per_atom": 24}, "structure": {"cell": {"a": 6.185, "c": 10.525}, "sites": [["Na", "2e", 0, 0, 0.25], ["Mo", "2c", 0, 0.5, 0], ["Cl", "4j", 0.2146, 0.1845, 0], ["Cl", "8k", 0.2247, 0.6497, 0.1549]], "relaxed_in": "r²SCAN+U+rVV10 (U = 2.7 eV on Mo)", "before_relaxation": {"source": "a calculated one from the Open Quantum Materials Database", "space_group": "P4_2/m", "cell": {"a": 6.344, "c": 10.663}, "sites": [["Na", "2e", 0, 0, 0.25], ["Mo", "2c", 0, 0.5, 0], ["Cl", "4j", 0.2113, 0.1948, 0], ["Cl", "8k", 0.2164, 0.6482, 0.1548]]}}, "notes_on_the_results": {"notes": ["Through its 8 Cl, Na shares edges with 2 Na and 4 Mo. Through its 6 Cl, Mo shares edges with 4 Na.", "Another structure of this formula, one built by analogy with a form of NaNbCl₆, in space group P2_1/c, lies 10 meV per atom below the crystal. That structure has a formation energy of −1.193 eV per atom and 24.7 Å³ per atom, and is listed with 32 atoms in its primitive cell. On its own mesh of k-points, that structure's gap is 0.7 eV in r²SCAN+U+rVV10 (a full calculation may find another magnetic order, and a gap that differs by about 1 eV).", "The relaxed crystal is itself among the listed phases, one from OQMD.", "Occupations of the d shells' natural orbitals, out of 1 for each spin, with U = 2.7 eV on Mo: Mo, majority 0.98, 0.49, 0.48, 0.38, 0.36 and minority 0.45 × 2, 0.29, 0.28, 0.21.", "The electrons with a U may settle in several states, and this is the lowest that a search found in this cell.", "The gap in r²SCAN+U+rVV10 may be too narrow, but a U on Mo or W can also open a gap in a crystal that is really a metal."]}, "run_times": {"relaxation_and_ground_state": ["The learned potential PET-MAD, first guess at the structure, which DFT may not use (16 atoms): 12 s on 4 vCPUs (AMD EPYC).", "r²SCAN+U+rVV10 single point, 5 runs (16 atoms): from 11 s (36 k-points, light settings) to 22 s (36 k-points, spin-polarised) on 4 vCPUs (Intel Xeon), summing to 94 s.", "r²SCAN+U+rVV10 single point, 10 runs (spin-polarised): from 7 s (32 atoms, 8 k-points, light settings) to 47 s (32 atoms, 54 k-points) on 16 vCPUs, summing to 2.6 min.", "r²SCAN+U+rVV10 search for the lowest filling of the orbitals, 2 runs (spin-polarised, light settings): 39 s (32 atoms, 4 k-points) and 6.6 min (16 atoms, 8 k-points) on 4 vCPUs (Intel Xeon).", "r²SCAN+U+rVV10 relaxation (16 atoms, 75 k-points, spin-polarised, 5 steps): 9 s on 16 vCPUs (AMD EPYC).", "r²SCAN+U+rVV10 single point with band energies, 2 runs (32 atoms, 54 k-points, spin-polarised): 58 s (bands at 29 k-points) and 68 s (bands at 20 k-points) on 16 vCPUs (Intel Xeon).", "Together these used 1.9 vCPU-hours."]}}